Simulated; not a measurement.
{"formula": "Y4Ru2Pt", "space_group": "R-3m", "property": "plasma frequency and Fermi velocity", "method": {"name": "r²SCAN", "program": "The DFT code and BoltzTraP2 26.3.1", "known_error": "In our tests on 28 metals, its plasma frequencies missed the measured ones by 13% in the median and were mostly too high, most of all in the magnets Fe and FeSn, at 1.7 and 2.6 times the measured."}, "notes": ["BoltzTraP2 interpolated the bands from 396 irreducible k-points. The sums over the Fermi surface are at 300 K, without spin–orbit coupling. The plasma frequency is Drude's, unscreened. All electrons are taken to have one mean free path λ, which isn't calculated. Correlations that make electrons heavier are left out."], "structure": {"cell": {"a": 4.815, "c": 23.501}, "sites": [["Y", "6c", 0, 0, 0.1271], ["Y", "6c", 0, 0, 0.3778], ["Ru", "6c", 0, 0, 0.2517], ["Pt", "3a", 0, 0, 0]], "relaxed_in": "r²SCAN", "starting_structure": "a calculated one from the Alexandria database"}, "values": {"plasma_frequency_eV": 3.32, "rms_fermi_velocity_1e5_m_per_s": 4.6, "resistivity_times_mean_free_path_1e-16_ohm_m2": 21.4, "lowest_plasma_frequency_eV": 2.98, "highest_plasma_frequency_eV": 3.48, "resistivity_times_mean_free_path_along_best_axis_1e-16_ohm_m2": 19.6, "resistivity_times_mean_free_path_along_worst_axis_1e-16_ohm_m2": 26.2}, "ground_state": {"method": "r²SCAN", "program": "dft", "energy_above_hull_meV_per_atom": 67, "magnetic_order": "none"}, "notes_on_the_results": {"notes": ["The plasma frequency is 3.48 eV in the ab plane and 2.98 along c, with a root mean square of 3.32. On their own k-mesh, these sums have 0.45 states per eV and atom at the Fermi level.", "The resistivity times λ is 19.6 × 10⁻¹⁶ Ω m² in the ab plane and 26.2 along c, with a harmonic mean of 21.4."]}, "run_times": {"this_property": ["r²SCAN single point with band energies, 2 runs (7 atoms, 256 k-points): 19 s (bands at 58 k-points) and 28 s (bands at 144 k-points) on 4 vCPUs (Intel Xeon).", "r²SCAN single point with band energies, 3 runs (7 atoms, 256 k-points): from 6 s to 9 s (both of those: bands at 320 k-points) on 16 vCPUs, summing to 23 s.", "BoltzTraP2, band interpolation and Boltzmann transport, 3 runs (7 atoms, 4 bands): from 3 s (58 irreducible k-points) to 4 s (396 irreducible k-points) on 4 vCPUs (Intel Xeon), summing to 10 s.", "Together these used 9.9 vCPU-minutes."]}}